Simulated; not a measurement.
{"formula": "PbTe", "space_group": "Fm-3m", "property": "the thermal expansion, the Grüneisen parameter, and the volume and bulk modulus when warm", "method": {"name": "quasi-harmonic phonons, starting from the crystal as relaxed in r²SCAN+rVV10", "program": "The DFT code; the learned potential PET-OMAD; the learned potential PET-MAD; the learned potential PET-OMat", "settings": {"functional": "r2SCAN", "axes": false}, "run_in": "r²SCAN+rVV10", "by_quantity": ["bulk modulus: r²SCAN+rVV10, Reuss's bound at 300 K", "Grüneisen parameter, linear thermal expansion: r²SCAN+rVV10, quasi-harmonic to first order, at 300 K", "heat capacity: r²SCAN+rVV10, quasi-harmonic to first order, at constant pressure, with the electrons' part, if any, at 300 K"], "in_general": "Phonons at a few wavevectors are calculated with the crystal pulled and pushed, after relaxing it in the chosen functional. Grüneisen's relation gives the expansion, at the volume of 0 K. Further anharmonicity and magnetic disorder are left out. For 50 simple crystals at 300 K, PBEsol and r²SCAN were typically 5–10% off measurement, and one time in ten a quarter off (Adachi, 2009; Corruccini and Gniewek, 1961; others). The DFT code gives the forces and stresses. Our own scripts take the compliance and the phonons by finite differences, and sum over the modes. Learned potentials, on structures that they relaxed, usually guide the choice of wavevectors and swelling.", "caveats": ["Learned potentials only chose its wavevectors and screened its stability.", "Here the full approximation takes each frequency as a straight line in the strain. In our test on seven cubic crystals, a fifth to a third of its rise over the first-order value came from that simplification.", "This first-order formula was chosen here over the full quasi-harmonic one because it matched measured expansions better, and this crystal may have been among those compared."]}, "caution": "Some of these results are doubtful; see the notes after them.", "values": {"mean_linear_thermal_expansion_at_300_K_by_r²SCAN+rVV10_in_10⁻⁶/K": 20.0, "mean_linear_thermal_expansion_from_300_to_1000_K_by_r²SCAN+rVV10_in_10⁻⁶/K": null, "mean_Grüneisen_parameter_at_300_K_by_r²SCAN+rVV10": 2.22, "thermal_pressure_coefficient_at_300_K_by_r²SCAN+rVV10_in_MPa/K": 2.66, "Reuss_bulk_modulus_at_300_K_by_r²SCAN+rVV10_in_GPa": "41.8 (and 44.9 at 0 K without vibrations)", "heat_capacity_at_constant_pressure_at_300_K_by_r²SCAN+rVV10_in_J/(K·mol_of_atoms)": 25.7, "volume_at_300_K_with_vibrations_by_r²SCAN+rVV10_in_Å³_per_atom": "34.83 (and 34.20 without them)", "mean_linear_thermal_expansion_at_300_K_in_the_full_quasi-harmonic_approximation_by_r²SCAN+rVV10_in_10⁻⁶/K": null, "share_of_the_positive_part_of_the_expansion_at_300_K_that_modes_with_a_negative_Grüneisen_parameter_cancel_by_r²SCAN+rVV10_in_%": 0}, "structure": {"cell": {"a": 6.492}, "sites": [["Pb", "4a", 0, 0, 0], ["Te", "4b", 0.5, 0.5, 0.5]], "relaxed_in": "r²SCAN+rVV10", "starting_structure": "a measured one from the Crystallography Open Database"}, "notes_on_the_results": {"notes": ["Thermal expansion, quasi-harmonic to first order, in the DFT code with r²SCAN+rVV10. The phonons are frozen waves at 12 special wavevectors, in supercells of up to 12 atoms, with the crystal pulled and pushed by up to 0.8%. The wavevectors were chosen by the learned potentials PET-OMAD and PET-MAD, which give 18.6 and 26.2 × 10⁻⁶/K for the mean coefficient, on structures that the potentials relaxed and DFT didn't. In our tests such a set typically missed a denser one's mean coefficient by 1%, and one time in ten by 4%.", "At 300 K the mean linear coefficient is 20.0 × 10⁻⁶/K. The mean coefficient is 18.5 at 100 K, 19.7 at 200 K, 20.1 at 400 K, 20.1 at 500 K and 20.1 at 700 K. By 1000 K its mean length has changed by over 1.7%, beyond which this first-order theory isn't trusted. At face value, and if the crystal stays solid, it gives 20.2 at 1000 K, 20.2 at 1300 K and an average of 20.1 from 300 to 1000 K, which isn't counted as a result. The modes and the stiffness are kept as at 0 K, so a real crystal's coefficient usually rises further when hot.", "At 300 K the coefficient is the mean Grüneisen parameter, 2.22, times the heat capacity, 1.20 J/(K cm³), over three times the bulk modulus, 44.3 GPa by Reuss's bound, all at the volume that zero-point motion gives at 0 K. The first two multiply to the thermal pressure coefficient, by which the pressure rises at fixed volume: 2.66 MPa/K. The full quasi-harmonic approximation, which lets the crystal soften as it swells, gives 23.6 × 10⁻⁶/K, which differs by over 15%, and so isn't counted as a result. In our test on alkali halides it was, in PBEsol, 30 to 60% above measurement, and in r²SCAN 10 to 25%, while the first-order value was within 10% in both. Here the full approximation takes each frequency as a straight line in the strain. In our test on seven cubic crystals, a fifth to a third of its rise over the first-order value came from that simplification.", "The lowest third of the modes, at 38 cm⁻¹ on average and with 88% of their kinetic energy on Pb, have a Grüneisen parameter of 1.68, and add 5.1 × 10⁻⁶/K to the mean coefficient. For the middle third (69 cm⁻¹, 56% on Te) those are 3.03 and 9.1, and for the highest (98 cm⁻¹, 82% on Te) 1.96 and 5.8. In our test, a finer set of wavevectors typically moved such a parameter by under 0.1, but by up to 0.4, and a frequency by up to 6%. No mode at these wavevectors has a negative Grüneisen parameter.", "Zero-point motion changes the static crystal's volume by +0.30%, and warming to 300 K by a further +1.54%, which makes 34.83 Å³ per atom. That takes the bulk modulus from the static crystal's 44.9 GPa to 41.8. The heat capacity at 300 K is 24.7 J/(K·mol of atoms) at constant volume, and 25.7 at constant pressure.", "The calculated modes' frequencies follow, in cm⁻¹ at the volume of 0 K, with each one's Grüneisen parameter under an even pressure in brackets. At q = (1/6, 1/6, 1/6), which stands for 3.7% of the zone: 2 × 27 (3.04), 40 (1.29), 2 × 73 (3.71), 121 (1.37). At L, which stands for 1.9% of the zone: 2 × 55 (2.49), 92 (1.26), 2 × 98 (1.79), 109 (1.38). At q = (1/3, 0, 0), which stands for 3.7% of the zone: 2 × 18 (0.55), 2 × 52 (7.47), 58 (2.12), 112 (1.25). At q = (1/2, 1/6, 1/6), which stands for 11.1% of the zone: 33 (1.82), 37 (1.68), 64 (2.20), 76 (3.54), 90 (2.42), 108 (1.40). At q = (2/3, 1/3, 1/3), which stands for 14.8% of the zone: 48 (2.30), 49 (2.35), 74 (0.99), 92 (2.17), 97 (2.14), 107 (1.63). At q = (1/2, 1/2, 1/6), which stands for 11.1% of the zone: 40 (1.36), 53 (2.69), 75 (2.34), 89 (2.28), 96 (1.80), 107 (1.39). At q = (1/3, 1/3, 0), which stands for 7.4% of the zone: 25 (0.13), 44 (2.90), 62 (5.69), 65 (1.63), 92 (2.13), 115 (1.32). At q = (5/6, 1/6, 1/6), which stands for 11.1% of the zone: 34 (1.93), 38 (1.93), 49 (0.44), 76 (3.51), 83 (3.37), 89 (2.55). At X, which stands for 1.9% of the zone: 2 × 25 (1.97), 36 (1.94), 2 × 66 (4.97), 76 (3.73). At q = (2/3, 1/3, 0), which stands for 14.8% of the zone: 31 (0.72), 47 (2.53), 68 (1.21), 69 (4.76), 94 (2.28), 102 (1.66). At q = (5/6, 1/2, 1/6), which stands for 11.1% of the zone: 40 (1.62), 43 (1.54), 67 (1.69), 84 (2.95), 85 (3.06), 101 (1.61). At q = (1, 1/3, 0), which stands for 7.4% of the zone: 31 (1.07), 35 (1.41), 57 (1.71), 71 (4.41), 76 (3.98), 97 (1.98). Here q is in the reciprocal axes of the conventional cell.", "In DFT the crystal is stable at the wavevectors that were calculated, near the volume that zero-point motion gives it, and hasn't been tested elsewhere. It is stable throughout the zone in the learned potentials PET-OMAD, PET-MAD and PET-OMat, on structures that the potentials relaxed and DFT didn't. Left out are defects, melting and other changes of phase, and any anharmonicity beyond the modes' shift with strain."], "on_the_method": {"caveats": ["The wavevectors were chosen by the learned potentials PET-OMAD and PET-MAD, which give 18.6 and 26.2 × 10⁻⁶/K for the mean coefficient, on structures that the potentials relaxed and DFT didn't. In our tests such a set typically missed a denser one's mean coefficient by 1%, and one time in ten by 4%.", "The full quasi-harmonic approximation, which lets the crystal soften as it swells and here, as a simplification, takes each frequency as a straight line in the strain, gives 23.6 × 10⁻⁶/K, which differs by over 15%, and so isn't counted as a result. In our test on alkali halides it was, in PBEsol, 30 to 60% above measurement, and in r²SCAN 10 to 25%, while the first-order value was within 10% in both.", "For the middle third (69 cm⁻¹, 56% on Te) those are 3.03 and 9.1, and for the highest (98 cm⁻¹, 82% on Te) 1.96 and 5.8. In our test, a finer set of wavevectors typically moved such a parameter by under 0.1, but by up to 0.4, and a frequency by up to 6%."]}}, "run_times": {"this_calculation": ["The learned potential PET-OMAD, relaxation, and quasi-harmonic phonons in supercells (2-atom unit cell): 38 s on 4 vCPUs (AMD EPYC).", "The learned potential PET-MAD, relaxation, and quasi-harmonic phonons in supercells (2-atom unit cell): 42 s on 4 vCPUs (AMD EPYC).", "The learned potential PET-OMat, relaxation, and quasi-harmonic phonons in supercells (2-atom unit cell): 40 s on 4 vCPUs (AMD EPYC).", "r²SCAN+rVV10 single point, 12 runs: from 6 s (2 atoms, 7×7×7 k-mesh) to 2.9 min (4 atoms, 168 k-points) on 4 vCPUs (Intel Xeon), summing to 9.8 min.", "r²SCAN+rVV10 single point, 32 runs (12 atoms): from 68 s (60 k-points) to 4.0 min (72 k-points) on 16 vCPUs (Intel Xeon), summing to 78 min.", "Together these used 22 vCPU-hours."]}}